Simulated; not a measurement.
{"formula": "Rh2AuBi2", "space_group": "P4/mbm", "property": "plasma frequency and Fermi velocity", "method": {"name": "r²SCAN", "program": "The DFT code and BoltzTraP2 26.3.1", "known_error": "In our tests on 28 metals, its plasma frequencies missed the measured ones by 13% in the median and were mostly too high, most of all in the magnets Fe and FeSn, at 1.7 and 2.6 times the measured."}, "notes": ["BoltzTraP2 interpolated the bands from 684 irreducible k-points. The sums over the Fermi surface are at 300 K, without spin–orbit coupling. The plasma frequency is Drude's, unscreened. All electrons are taken to have one mean free path λ, which isn't calculated. Correlations that make electrons heavier are left out."], "structure": {"cell": {"a": 7.391, "c": 3.627}, "sites": [["Rh", "4g", 0.1401, 0.6401, 0], ["Au", "2a", 0, 0, 0], ["Bi", "4h", 0.3403, 0.8403, 0.5]], "relaxed_in": "r²SCAN", "starting_structure": "a calculated one from the Alexandria database"}, "values": {"plasma_frequency_eV": 3.17, "rms_fermi_velocity_1e5_m_per_s": 3.56, "resistivity_times_mean_free_path_1e-16_ohm_m2": 19.6, "lowest_plasma_frequency_eV": 2.44, "highest_plasma_frequency_eV": 4.26, "resistivity_times_mean_free_path_along_best_axis_1e-16_ohm_m2": 11.6, "resistivity_times_mean_free_path_along_worst_axis_1e-16_ohm_m2": 29.8}, "ground_state": {"method": "r²SCAN", "program": "dft", "energy_above_hull_meV_per_atom": 157, "magnetic_order": "none"}, "notes_on_the_results": {"notes": ["The plasma frequency is 2.44 eV in the ab plane and 4.26 along c, with a root mean square of 3.17. On their own k-mesh, these sums have 0.60 states per eV and atom at the Fermi level.", "The resistivity times λ is 29.8 × 10⁻¹⁶ Ω m² in the ab plane and 11.6 along c, with a harmonic mean of 19.6."]}, "run_times": {"this_property": ["r²SCAN single point with band energies (10 atoms, 216 k-points, bands at 54 k-points): 35 s on 4 vCPUs (Intel Xeon).", "r²SCAN single point with band energies, 6 runs (10 atoms, 216 k-points): from 12 s (bands at 120 k-points) to 34 s (bands at 684 k-points) on 16 vCPUs, summing to 2.3 min.", "BoltzTraP2, band interpolation and Boltzmann transport, 4 runs (10 atoms, 6 bands): from 3 s (54 irreducible k-points) to 6 s (684 irreducible k-points) on 4 vCPUs (AMD EPYC), summing to 16 s.", "Together these used 40 vCPU-minutes."]}}